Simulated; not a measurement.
{"formula": "Ni2ZrSnO6", "space_group": "R3", "property": "piezoelectric response", "method": {"name": "r²SCAN+U (U = 2.4 eV on Ni), from the Berry phases and stresses of strained cells, the Born charges and the vibrations at Γ, at 0 K, with those charges from Berry phases, and with the electronic permittivity in HSE06, in its magnetic order", "program": "dft", "known_error": "In our tests of r²SCAN on three crystals like wurtzite, d₃₃ was 2 to 20% from the measured one, and a soft crystal's coefficients, or those whose electrons' and atoms' parts largely cancel, can be much further off; none of those tests was on a magnet."}, "notes": ["Perturbation theory here doesn't take r²SCAN with spin, so the electronic permittivity, on which k² and g rest in part, is HSE06's. In our tests HSE06's electronic permittivity was 5% below the measured one in MnO, and 7 to 25% below PBEsol+U's in four oxides.", "The coefficients are the independent ones of one domain, in Voigt's notation, with x along a and y in the plane of a and b. e is for a held strain, and d for a free crystal. Both change sign in the inverted crystal.", "The values leave out spin–orbit coupling.", "The remaining notes are on the crystal's structure and ground state.", "In our tests on oxides of divalent Mn or Ni, the gap in r²SCAN with a U was mostly too narrow, by up to 1.8 eV.", "r²SCAN+U can choose the wrong magnetic order, or give one to a crystal that really has none."], "caution": "Some of these results are doubtful; see the notes after them.", "structure": {"cell": {"a": 5.228, "c": 14.203}, "sites": [["Ni", "3a", 0, 0, 0], ["Ni", "3a", 0, 0, 0.4963], ["Zr", "3a", 0, 0, 0.2043], ["Sn", "3a", 0, 0, 0.7007], ["O", "9b", 0.0014, 0.6995, 0.6005], ["O", "9b", 0.0303, 0.3604, 0.7653]], "relaxed_in": "r²SCAN+U (U = 2.4 eV on Ni)", "starting_structure": "a calculated one from the Alexandria database"}, "values": {"largest_longitudinal_e_C_per_m2": 0.68, "largest_longitudinal_d_pC_per_N": 3.3, "largest_shear_d_pC_per_N": 6.5, "size_of_hydrostatic_d_pC_per_N": 1.8, "largest_longitudinal_g_mV_m_per_N": 27.0, "largest_thickness_coupling_k2_percent": 1.3, "largest_shear_thickness_coupling_k2_percent": 3.1, "largest_clamped_film_e31f_C_per_m2": 0.85, "largest_harvesting_figure_GPa": 5.9, "e_C_per_m2": {"e11": -0.14, "e14": -0.08, "e15": 0.52, "e22": 0.33, "e31": -0.12, "e33": -0.68}, "d_pC_per_N": {"d11": -0.9, "d14": -0.9, "d15": 5.1, "d22": 1.8, "d31": 0.7, "d33": -3.3}, "elastic_constants_GPa": {"C11": 310, "C12": 148, "C13": 135, "C33": 268, "C44": 96.5, "C14": -6.0, "C15": -1.6}}, "ground_state": {"method": "r²SCAN+U", "program": "dft", "energy_above_hull_meV_per_atom": 51, "magnetic_order": "ferrimagnetic"}, "notes_on_the_results": {"notes": ["The longitudinal e is largest in size along c, at −0.68 C/m². Of that, +0.22 comes from the electrons with the atoms held, and −0.90 from the atoms' shifts, to which the vibration at 201 cm⁻¹ (50% Ni, 24% Sn and 18% Zr, by kinetic energy) gives −0.70.", "A plate's most nearly longitudinal thickness vibration has a coupling k² of up to 1.3%, with the plate's normal along c. Along it, the static permittivity with the cell held is 14.7, and the stiffness against stretching is 268 GPa. A shear thickness vibration's k² is up to 3.1%, with the normal along (x, y, z) = (0.61, 0.79, 0.00). Its motion is along (x, y, z) = (−0.28, 0.22, 0.93), with an e of 0.61 C/m² in size and a stiffness at zero field of 98.6 GPa. The static permittivity along that normal is 13.2.", "In a film that its substrate holds in the plane, the transverse coefficient e₃₁,f, which is the charge on its faces for a stretch in the plane, is up to 0.85 C/m² in size, with the film's normal along (x, y, z) = (−0.82, 0.00, 0.57). With that normal, e₃₁,f is −0.85 C/m² for a stretch along (x, y, z) = (0.53, −0.38, 0.76), against −0.22 for one across that. Of the −0.85, +0.10 comes from the electrons with the atoms held, and −0.95 from the atoms' shifts. The harvesting figure e₃₁,f²/ε is up to 5.9 GPa, with the normal along (x, y, z) = (−0.82, 0.00, 0.57), where the film's relative permittivity is 13.8.", "In size, the largest longitudinal d is 3.3 pC/N, along (x, y, z) = (0.14, 0.92, 0.37). The largest voltage coefficient g of a plate with electrodes on its faces, which is d over the free crystal's permittivity, both along its normal, is 27.0 mV m/N, along (x, y, z) = (0.14, 0.92, 0.36). The largest shear coefficient of any cut is 6.5 pC/N in size, with the field along (x, y, z) = (0.62, 0.78, 0.00), and the shear in a plane that contains the field. The hydrostatic coefficient, which is the polarisation that an equal pressure on all sides gives, is 1.8 pC/N in size. For a field along the polar axis, in whichever sense gives the larger result, the least of the three principal strain coefficients is −0.7 pC/N. That is no further from zero than its error of 0.8 pC/N, so its sign isn't settled.", "For comparison, the crystal was relaxed again and calculated wholly in PBEsol, with a U of 6.2 eV on Ni. Its volume there is 0.2% smaller. Its gap on the k-mesh is then 3.26 eV. That gives a largest longitudinal e of 0.73 C/m² and d of 3.8 pC/N. That relaxation, and any run in PBEsol with phonons or Berry phases, count in this record's times, but not in its values.", "The remaining notes are on the crystal's structure and ground state.", "Its opposed Ni moments are equal, as in an antiferromagnet, and it counts as ferrimagnetic only because no symmetry relates their sites."]}, "run_times": {"this_property": ["r²SCAN+U finite-difference Γ-point phonons with their ground state (10 atoms, 98 k-points, spin-polarised): 2.4 min on 16 vCPUs (Intel Xeon).", "r²SCAN+U single point with Berry-phase polarisation, 26 runs (10 atoms, 5×5×5 k-mesh, spin-polarised): 23 to 66 s each on 4 vCPUs (Intel Xeon), summing to 24 min.", "HSE06 single point (10 atoms, 25 k-points, spin-polarised): 16 s on 16 vCPUs (Intel Xeon).", "HSE06 DFPT permittivity and Born charges with their ground state (10 atoms, 25 k-points, further k-points of its own for the field's response, spin-polarised): 3.6 min on 16 vCPUs (Intel Xeon).", "PBEsol+U single point, 2 runs (10 atoms, spin-polarised): 10 s (98 k-points) and 23 s (7×7×7 k-mesh) on 4 vCPUs (Intel Xeon).", "PBEsol+U relaxation (10 atoms, 98 k-points, spin-polarised, 5 steps): 15 s on 4 vCPUs (Intel Xeon).", "PBEsol+U single point with band energies (10 atoms, 7×7×7 k-mesh, bands at 92 k-points, spin-polarised): 13 s on 16 vCPUs (Intel Xeon).", "PBEsol+U single point with band energies (10 atoms, 7×7×7 k-mesh, bands at 33 k-points, spin-polarised): 39 s on 4 vCPUs (Intel Xeon).", "PBEsol+U DFPT Γ-point phonons, permittivity and Born charges with their ground state (10 atoms, 98 k-points, further k-points of its own for the field's response, spin-polarised): 19 s on 16 vCPUs (AMD EPYC).", "PBEsol+U single point with Berry-phase polarisation, 5 runs (10 atoms, 5×5×5 k-mesh, spin-polarised): 17 to 32 s each on 4 vCPUs (Intel Xeon), summing to 2.4 min.", "Together these used 3.7 vCPU-hours."]}}